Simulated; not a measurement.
{"series": "Wet etching of Si(OH)₃–NHSiF₃, with 3 further water molecules", "what_changes": "the etchant", "about": "These values are gathered from the members' own records, and the series may have further members that aren't given here. A pair of members is compared in the methods that have both. The methods disagree on it if two put it in opposite orders, each by more than any stated margin, and it's otherwise too close to tell if one is within that margin. Signs are counted likewise. A percentage is null where the mean size is within the margin. Agreement between methods doesn't show that they're right.", "quantities": [{"quantity": "the free-energy barrier at 25 °C, in kJ/mol, as the largest rise from the separate reactants, their complex or an intermediate", "methods_and_checks": ["Each cluster is a free molecule, whose name gives the bond that breaks after a dash, or as atoms 1 and 2 of its SMILES, and one step's rate isn't a film's etch rate. The functionals' values are def2-TZVPD single points by PySCF 2.15.1, in SMD water unless another continuum is named, on B3LYP-D4's structures, which a learned potential proposed, and with B3LYP-D4's vibrations. Any CCSD(T) is Psi4 1.11's DLPNO, with MP2's correction to the basis limit and ωB97M-V's solvation. The separate reactants are the cluster alone, and the etchant with its waters, each at 1 mol/L but for water, which is pure. Every method's barrier is along the path whose top is the lowest found by ωB97M-V, though it may start from a minimum beside that path, and every method's highest free energy is on that same path, which needn't be the lowest by the other methods. These calculations missed their check against measurements. ωB97M-V's barriers are 13 kJ/mol (17%) off on average for molecules in water, and order 49 of 53 clearly different pairs rightly, but its differences are about as far off as the measured ones are large. Against films' etch rates it's 27 kJ/mol (30%) off for Si, Ge and their compounds, and 44 (54%) too low for metals' oxides. It orders only 24 of 35 clear pairs of films rightly, and wrongly makes nitride faster than silica in dilute HF, and Ge slower than Si in H₂O₂.", {"for": ["OH⁻", "H₃O⁺ (hydrolysis)", "water, helped by H₃PO₄"], "about": "Water's own path also runs in such a bath, so a barrier above water's doesn't mean that this etchant slows the step."}, {"for": ["H₃O⁺ (hydrolysis)"], "about": "H₃O⁺ has to stay beside the bond, and one of its own few waters attacks, so its barrier is probably higher than in a bath. "}, {"for": ["HF with H₃O⁺"], "about": "The etchant's parts start together, and the cost of bringing them together from a dilute bath is left out."}], "members": [{"member": "water", "note": "Associative.", "ωB97M-V": 86.7, "PBE0-D3(BJ)": 80.2, "r²SCAN-D4": 70.1, "LC-ωPBE-D3(BJ)": 85.3, "ωB97M-V in C-PCM": 94.4}, {"member": "OH⁻", "note": "Associative.", "ωB97M-V": 58.7, "PBE0-D3(BJ)": 67.4, "r²SCAN-D4": 63.4, "LC-ωPBE-D3(BJ)": 65.1, "ωB97M-V in C-PCM": 59.1}, {"member": "H₃O⁺ (hydrolysis)", "note": "Associative.", "PBE0-D3(BJ)": 82.1, "r²SCAN-D4": 77.6, "LC-ωPBE-D3(BJ)": 86.6, "ωB97M-V in C-PCM": 75.7}, {"member": "HF", "note": "Associative.", "ωB97M-V": 56.6, "PBE0-D3(BJ)": 58.4, "r²SCAN-D4": 48.8, "LC-ωPBE-D3(BJ)": 59.4, "ωB97M-V in C-PCM": 66.9}, {"member": "F⁻", "note": "Associative.", "ωB97M-V": 67.9, "PBE0-D3(BJ)": 70.0, "r²SCAN-D4": 67.8, "ωB97M-V in C-PCM": 64.2}, {"member": "HF₂⁻", "note": "Associative. Its record lists a doubt.", "ωB97M-V": 82.1, "PBE0-D3(BJ)": 81.7, "r²SCAN-D4": 74.9, "LC-ωPBE-D3(BJ)": 88.0}, {"member": "HF with H₃O⁺", "note": "Associative. Its zero leaves out the coming together of HF and H₃O⁺ from a dilute bath, whose free energy is +21 kJ/mol by ωB97M-V at 1 mol/L, from three waters round each.", "ωB97M-V": 52.9, "PBE0-D3(BJ)": 56.5, "r²SCAN-D4": 50.0, "LC-ωPBE-D3(BJ)": 57.6, "ωB97M-V in C-PCM": 64.6}, {"member": "H₃PO₄", "note": "Associative.", "ωB97M-V": 69.7, "PBE0-D3(BJ)": 61.7, "r²SCAN-D4": 55.3, "LC-ωPBE-D3(BJ)": 65.1, "ωB97M-V in C-PCM": 74.2}, {"member": "water, helped by H₃PO₄", "note": "Associative.", "ωB97M-V": 76.1, "PBE0-D3(BJ)": 71.5, "r²SCAN-D4": 64.4, "LC-ωPBE-D3(BJ)": 73.4, "ωB97M-V in C-PCM": 83.9}]}, {"quantity": "the path's highest free energy above the separate reactants at 25 °C, in kJ/mol", "methods_and_checks": ["Each cluster is a free molecule, whose name gives the bond that breaks after a dash, or as atoms 1 and 2 of its SMILES, and one step's rate isn't a film's etch rate. The functionals' values are def2-TZVPD single points by PySCF 2.15.1, in SMD water unless another continuum is named, on B3LYP-D4's structures, which a learned potential proposed, and with B3LYP-D4's vibrations. Any CCSD(T) is Psi4 1.11's DLPNO, with MP2's correction to the basis limit and ωB97M-V's solvation. The separate reactants are the cluster alone, and the etchant with its waters, each at 1 mol/L but for water, which is pure. Every method's barrier is along the path whose top is the lowest found by ωB97M-V, though it may start from a minimum beside that path, and every method's highest free energy is on that same path, which needn't be the lowest by the other methods. These calculations missed their check against measurements. ωB97M-V's barriers are 13 kJ/mol (17%) off on average for molecules in water, and order 49 of 53 clearly different pairs rightly, but its differences are about as far off as the measured ones are large. Against films' etch rates it's 27 kJ/mol (30%) off for Si, Ge and their compounds, and 44 (54%) too low for metals' oxides. It orders only 24 of 35 clear pairs of films rightly, and wrongly makes nitride faster than silica in dilute HF, and Ge slower than Si in H₂O₂.", {"for": ["OH⁻", "H₃O⁺ (hydrolysis)", "water, helped by H₃PO₄"], "about": "Water's own path also runs in such a bath, so a barrier above water's doesn't mean that this etchant slows the step."}, {"for": ["H₃O⁺ (hydrolysis)"], "about": "H₃O⁺ has to stay beside the bond, and one of its own few waters attacks, so its barrier is probably higher than in a bath. "}, {"for": ["HF with H₃O⁺"], "about": "The etchant's parts start together, and the cost of bringing them together from a dilute bath is left out."}], "members": [{"member": "water", "ωB97M-V": 86.7, "PBE0-D3(BJ)": 80.2, "r²SCAN-D4": 70.1, "LC-ωPBE-D3(BJ)": 85.3, "ωB97M-V in C-PCM": 94.4}, {"member": "OH⁻", "ωB97M-V": 36.2, "PBE0-D3(BJ)": 41.9, "r²SCAN-D4": 34.7, "LC-ωPBE-D3(BJ)": 47.1, "ωB97M-V in C-PCM": 32.2}, {"member": "H₃O⁺ (hydrolysis)", "PBE0-D3(BJ)": 82.1, "r²SCAN-D4": 77.6, "LC-ωPBE-D3(BJ)": 86.6, "ωB97M-V in C-PCM": 75.7}, {"member": "HF", "ωB97M-V": 56.6, "PBE0-D3(BJ)": 58.4, "r²SCAN-D4": 48.8, "LC-ωPBE-D3(BJ)": 59.4, "ωB97M-V in C-PCM": 66.9}, {"member": "F⁻", "ωB97M-V": 67.9, "PBE0-D3(BJ)": 70.0, "r²SCAN-D4": 65.9, "ωB97M-V in C-PCM": 63.3}, {"member": "HF₂⁻", "ωB97M-V": 82.1, "PBE0-D3(BJ)": 81.7, "r²SCAN-D4": 74.9, "LC-ωPBE-D3(BJ)": 88.0}, {"member": "HF with H₃O⁺", "ωB97M-V": 52.9, "PBE0-D3(BJ)": 56.5, "r²SCAN-D4": 50.0, "LC-ωPBE-D3(BJ)": 57.6, "ωB97M-V in C-PCM": 64.6}, {"member": "H₃PO₄", "ωB97M-V": 69.7, "PBE0-D3(BJ)": 61.7, "r²SCAN-D4": 55.3, "LC-ωPBE-D3(BJ)": 65.1, "ωB97M-V in C-PCM": 74.2}, {"member": "water, helped by H₃PO₄", "ωB97M-V": 76.1, "PBE0-D3(BJ)": 71.5, "r²SCAN-D4": 64.4, "LC-ωPBE-D3(BJ)": 73.4, "ωB97M-V in C-PCM": 83.9}]}, {"quantity": "the free energy of the whole reaction with the neutral reagent, between separate molecules with no explicit water at 25 °C, in kJ/mol", "methods_and_checks": ["Each cluster is a free molecule, whose name gives the bond that breaks after a dash, or as atoms 1 and 2 of its SMILES, and one step's rate isn't a film's etch rate. The functionals' values are def2-TZVPD single points by PySCF 2.15.1, in SMD water unless another continuum is named, on B3LYP-D4's structures, which a learned potential proposed, and with B3LYP-D4's vibrations. Any CCSD(T) is Psi4 1.11's DLPNO, with MP2's correction to the basis limit and ωB97M-V's solvation. The separate reactants are the cluster alone, and the etchant with its waters, each at 1 mol/L but for water, which is pure.", "Against eight measured equilibria, ωB97M-V's net reactions are 28 kJ/mol (109%) too favourable for the four in which HF replaces a borate's OH, and 6 (47%) off on average for the rest.", {"for": ["HF"], "about": "Against the NBS tables (Wagman et al., J. Phys. Chem. Ref. Data 11, Suppl. 2, 1982), ωB97M-V in SMD hydrates a lone HF 14 kJ/mol (43%) too weakly, and a water 4 kJ/mol (16%) too strongly, which by itself makes the side with HF too high."}], "members": [{"member": "water", "ωB97M-V": -44.6, "PBE0-D3(BJ)": -42.9, "r²SCAN-D4": -46.8, "LC-ωPBE-D3(BJ)": -42.2, "CCSD(T)": -44.0, "ωB97M-V in C-PCM": -47.5}, {"member": "HF", "ωB97M-V": -78.7, "PBE0-D3(BJ)": -75.7, "r²SCAN-D4": -83.1, "LC-ωPBE-D3(BJ)": -75.3, "CCSD(T)": -79.1, "ωB97M-V in C-PCM": -79.3}, {"member": "H₃PO₄", "ωB97M-V": -37.2, "PBE0-D3(BJ)": -35.9, "r²SCAN-D4": -38.4, "LC-ωPBE-D3(BJ)": -36.6, "CCSD(T)": -38.3, "ωB97M-V in C-PCM": -41.9}], "agreement": {"margin": 4.0, "all methods": {"on_each_member's_sign": {"agree": 3, "disagree": 0}, "on_each_pair's_order": {"agree": 3, "disagree": 0}}, "PBE0-D3(BJ) against ωB97M-V": {"on_each_member's_sign": {"agree": 3, "disagree": 0}, "on_each_pair's_order": {"agree": 3, "disagree": 0}, "mean_difference": 2.0, "mean_absolute_difference_as_percent_of_the_mean_size": 3.7, "mean_absolute_difference_in_changes_between_members_as_percent_of_their_mean_size": 4.1}, "r²SCAN-D4 against ωB97M-V": {"on_each_member's_sign": {"agree": 3, "disagree": 0}, "on_each_pair's_order": {"agree": 3, "disagree": 0}, "mean_difference": -2.6, "mean_absolute_difference_as_percent_of_the_mean_size": 4.9, "mean_absolute_difference_in_changes_between_members_as_percent_of_their_mean_size": 7.7}, "LC-ωPBE-D3(BJ) against ωB97M-V": {"on_each_member's_sign": {"agree": 3, "disagree": 0}, "on_each_pair's_order": {"agree": 3, "disagree": 0}, "mean_difference": 2.13, "mean_absolute_difference_as_percent_of_the_mean_size": 4.0, "mean_absolute_difference_in_changes_between_members_as_percent_of_their_mean_size": 6.7}, "CCSD(T) against ωB97M-V": {"on_each_member's_sign": {"agree": 3, "disagree": 0}, "on_each_pair's_order": {"agree": 3, "disagree": 0}, "mean_difference": -0.3, "mean_absolute_difference_as_percent_of_the_mean_size": 1.3, "mean_absolute_difference_in_changes_between_members_as_percent_of_their_mean_size": 4.1}, "ωB97M-V in C-PCM against ωB97M-V": {"on_each_member's_sign": {"agree": 3, "disagree": 0}, "on_each_pair's_order": {"agree": 3, "disagree": 0}, "mean_difference": -2.73, "mean_absolute_difference_as_percent_of_the_mean_size": 5.1, "mean_absolute_difference_in_changes_between_members_as_percent_of_their_mean_size": 9.9}}}]}